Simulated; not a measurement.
{"formula": "Cs2AcNp2O7", "space_group": "P2_1", "property": "orbital make-up of the electronic states", "method": {"name": "r²SCAN+U (U = 1 eV on Np), with Löwdin's projections of the states", "program": "dft", "known_error": "We haven't tested it with a U on an f shell, and without a U another choice of orbitals often changes a share by 10 to 60% of itself, and typically moves a centre by 0.1 eV, or by 0.3 for an early metal's d and 0.7 for a metal's p."}, "notes": ["The DFT code projects the states on free atoms' orbitals, made orthogonal by Löwdin's method, and our own script averages over energy, so counts and shares are approximate.", "A shell's centre is the mean energy of the middle 80% of its filled states, over all its element's atoms, and its marks are the means around their 10% and 90% points. Its count includes its share of the bonds, so a formally empty shell has one too.", "What a shell has below the lowest energy that is counted, as in the 2s bands of N, O and F, is left out, so its count can be short.", "Energies are from the valence-band top, and states are counted down to −12 eV, or −17 for Cs 5p. A shell may have gaps between its marks, so its centre is a mean and needn't be a level. Weight in a distant band can pull a mark far out, and the centre too.", "The U lowers the filled states of the shell that it acts on and raises the empty ones, so these figures depend on its size.", "In reality the 5f states of Np are much changed by spin–orbit coupling and by correlation, which are left out, so their figures are only a rough guide.", "The shares of the highest filled and the lowest empty state are means over any states that are degenerate with them. Those within 0.3 eV can differ, since a flatter band nearby can outweigh that state.", "The rest of the states lies in shells that aren't named, such as most elements' outer s, or in no orbital, as between the atoms. Most metals' empty p shells aren't projected on, so their neighbours' counts and shares take in part of that weight.", "The empty d shell of Cs isn't projected on, so the other atoms' shares take in part of that weight.", "The d shells of Ac and Np are wide enough to take in part of the neighbours' states, so their weight in the filled states can be too high.", "The f shell of Ac is empty in the free atom, so its count is mixed in from other states, and its weight in the filled states depends much on the projection.", "These states are calculated without spin–orbit coupling, which would split Cs 5p.", "The remaining notes are on the crystal's structure and ground state.", "The ground state's moments on neptunium are the spins alone, without the orbital moments that spin–orbit coupling brings. The real moments on neptunium, and their order, may be quite different, or they may vanish.", "With spin–orbit coupling a gap in r²SCAN+U is usually too narrow, so it needn't be nearer the real one than the gap without.", "r²SCAN+U can choose the wrong magnetic order, or give one to a crystal that really has none.", "With a U, an order of the f orbitals can distort a crystal far more than it really does."], "caution": "The crystal's structure or ground state is in some doubt; see the notes after the results.", "values": {"filled_shells": {"Cs 5p": {"electrons_per_atom": 5.9, "centre_eV": -8.58, "lower_mark_eV": -9.1, "upper_mark_eV": -8.0}, "Ac 6d": {"electrons_per_atom": 1.0, "centre_eV": -3.77, "lower_mark_eV": -4.9, "upper_mark_eV": -2.4}, "Ac 5f": {"electrons_per_atom": 0.4, "centre_eV": -3.18, "lower_mark_eV": -4.6, "upper_mark_eV": -1.9}, "Np 6d": {"electrons_per_atom": 1.5, "centre_eV": -3.94, "lower_mark_eV": -5.5, "upper_mark_eV": -2.4}, "Np 5f": {"electrons_per_atom": 3.7, "centre_eV": -1.44, "lower_mark_eV": -3.5, "upper_mark_eV": -0.1}, "O 2p": {"electrons_per_atom": 4.7, "centre_eV": -3.1, "lower_mark_eV": -4.6, "upper_mark_eV": -1.8}}, "shares_within_0.3_eV_of_the_valence_band_top_percent": {"Np 5f": 79, "O 2p": 17, "Np 6d": 2, "Ac 6d": 1, "the rest": 1}, "shares_within_0.3_eV_of_the_conduction_band_bottom_percent": {"Np 5f": 85, "O 2p": 10, "Np 6d": 2, "Ac 6d": 1, "the rest": 2}, "shares_of_the_highest_filled_state_percent": {"Np 5f": 74, "O 2p": 22, "Np 6d": 2, "Ac 6d": 1, "the rest": 1}, "shares_of_the_lowest_empty_state_percent": {"Np 5f": 87, "O 2p": 8, "Np 6d": 2, "Ac 6d": 1, "the rest": 2}}, "structure": {"cell": {"a": 6.176, "b": 6.199, "c": 12.462, "beta": 104.2}, "sites": [["Cs", "2a", 0.0426, 0, 0.1104], ["Cs", "2a", 0.4377, 0.0007, 0.8909], ["Ac", "2a", 0.2606, 0.9659, 0.5003], ["Np", "2a", 0.1523, 0.5012, 0.3231], ["Np", "2a", 0.3432, 0.4998, 0.6877], ["O", "2a", 0.0314, 0.3094, 0.6769], ["O", "2a", 0.1025, 0.4929, 0.1626], ["O", "2a", 0.1456, 0.8094, 0.6762], ["O", "2a", 0.1708, 0.5227, 0.4925], ["O", "2a", 0.4051, 0.2275, 0.3705], ["O", "2a", 0.4572, 0.7227, 0.3698], ["O", "2a", 0.4607, 0.496, 0.8558]], "relaxed_in": "r²SCAN+U (U = 1 eV on Np)", "starting_structure": "a calculated one from the Alexandria database"}, "ground_state": {"method": "r²SCAN+U", "program": "dft", "energy_above_hull_meV_per_atom": 27, "magnetic_order": "antiferromagnetic", "kind_of_order_is_decided_in_this_method": false}, "notes_on_the_results": {"notes": ["The highest energy at which Cs 5p holds most of the states is −8.12 eV, and the next band begins 2.90 eV above that.", "The remaining notes are on the crystal's structure and ground state.", "The crystal's relaxation began in space group I4/mmm with 12 atoms in the primitive cell, and didn't keep that symmetry.", "The magnetic order is undecided, since the lowest states are too close to rank with confidence.", "The gap depends on the order: in r²SCAN+U and on the same k-points, another state, with a net moment of 5.0 μB per formula unit, has a gap that is 0.08 eV narrower.", "Against the structure on which the magnetic orders were first compared, the lowest one's relaxation shifts atoms by up to 0.48 Å.", "The electrons with a U may settle in several states, and this is the lowest that a search found in this cell."]}, "run_times": {"this_property": ["r²SCAN+U single point with density of states (48 atoms, 36 k-points, 225-point k-mesh for the density of states, spin-polarised): 59 min on 16 vCPUs (Intel Xeon)."]}}